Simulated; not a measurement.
{"formula": "Ba3Rh(CN)3", "space_group": "P6_3/m", "property": "Seebeck coefficient against doping and temperature", "of": {"carriers": "holes"}, "method": {"name": "Boltzmann equation at a constant relaxation time, on HSE06's bands with spin–orbit coupling, as our own script fitted them to its levels and r²SCAN's", "program": "The DFT code and BoltzTraP2 26.3.1", "known_error": "In our tests on 16 doped crystals with gaps under 1 eV in r²SCAN, it missed 66 measured coefficients by 20 μV/K in the median, and nine in ten by under 70. Our checks add no k-points between the lines that a note describes, so a value can occasionally be off by several times what they show, above all where many bands cross near an edge, as in a supercell."}, "notes": ["Each mass is that of one parabolic band with as many holes and the same conductivity or Seebeck coefficient. Those are of the holes alone, and count the undoped crystal's own among them.", "The values without an axis are for grains of all orientations side by side.", "While one sign of carrier conducts, the coefficient depends on how the relaxation time changes with energy, and not on its length. The second set of values has scattering in proportion to the density of states, which in doped crystals missed measurements by more, nearly always falling short, and sometimes had the wrong sign.", "The highest power factor is sought among the dopings of 10¹⁷ to 10²¹ per cm³ that give the coefficient the carriers' own sign, and leave the Fermi level within 0.5 eV of the gap.", "Doping only moves the Fermi level in the static crystal's bands, which is crude at 10²¹ per cm³. Phonon drag and polarons are left out, and whether the crystal can be so doped or so heated isn't calculated."], "caution": "Some of these results are doubtful; see the notes after them.", "values": {"net_doping_per_cm3": [1e+18, 1e+19, 1e+20, 1e+21], "seebeck_coefficient_microvolt_per_K": {"300 K": [685, 486, 288, 91], "600 K": [732, 534, 335, 133], "900 K": [215, 543, 358, 155]}, "seebeck_coefficient_with_scattering_by_density_of_states_microvolt_per_K": {"300 K": [674, 476, 282, 97], "600 K": [726, 539, 341, 143], "900 K": [-389, 475, 367, 167]}, "seebeck_coefficient_by_axis_microvolt_per_K": {"a": {"300 K": [669, 471, 273, 77], "600 K": [711, 515, 316, 111], "900 K": [-117, 504, 338, 134]}, "c": {"300 K": [695, 496, 298, 99], "600 K": [742, 544, 346, 143], "900 K": [536, 562, 367, 163]}}, "conductivity_over_relaxation_time_1e18_per_ohm_m_s": {"300 K": [0.016, 0.16, 1.6, 15], "600 K": [0.015, 0.14, 1.4, 14], "900 K": [0.027, 0.13, 1.3, 12]}, "conductivity_over_relaxation_time_by_axis_1e18_per_ohm_m_s": {"a": {"300 K": [0.0094, 0.094, 0.92, 7.8], "600 K": [0.0076, 0.076, 0.75, 6.4], "900 K": [0.02, 0.065, 0.62, 5.4]}, "c": {"300 K": [0.028, 0.28, 2.9, 29], "600 K": [0.028, 0.28, 2.8, 28], "900 K": [0.041, 0.27, 2.7, 26]}}, "undoped_seebeck_coefficient_microvolt_per_K": {"600 K": -330, "900 K": -230}, "undoped_seebeck_coefficient_with_scattering_by_density_of_states_microvolt_per_K": {"600 K": -784, "900 K": -520}, "undoped_seebeck_coefficient_by_axis_microvolt_per_K": {"a": {"600 K": -614, "900 K": -445}, "c": {"600 K": 267, "900 K": 189}}, "undoped_conductivity_over_relaxation_time_1e18_per_ohm_m_s": {"600 K": 0.00077, "900 K": 0.028}, "undoped_conductivity_over_relaxation_time_by_axis_1e18_per_ohm_m_s": {"a": {"600 K": 0.00078, "900 K": 0.028}, "c": {"600 K": 0.00075, "900 K": 0.029}}, "undoped_carriers_of_each_sign_per_cm3": {"600 K": 1.5e+16, "900 K": 6.1e+17}, "fermi_level_below_the_valence_band_top_eV": {"300 K": [-0.15, -0.09, -0.02, 0.07], "600 K": [-0.34, -0.22, -0.1, 0.06], "900 K": [-0.52, -0.36, -0.18, 0.03]}, "conductivity_mass_in_electron_masses": {"300 K": [1.8, 1.8, 1.8, 1.9], "600 K": [1.9, 1.9, 2.0, 2.1], "900 K": [2.1, 2.1, 2.1, 2.3]}, "seebeck_mass_in_electron_masses": {"300 K": [4.4, 4.4, 4.3, 3.2], "600 K": [3.2, 3.2, 3.1, 2.6], "900 K": [2.5, 2.5, 2.5, 2.1]}, "highest_power_factor_over_relaxation_time_1e10_W_per_m_K2_s": {"300 K": 18, "600 K": 27, "900 K": 31}, "doping_at_that_power_factor_per_cm3": {"300 K": 4e+20, "600 K": 6e+20, "900 K": 7e+20}, "seebeck_coefficient_at_that_power_factor_microvolt_per_K": {"300 K": 176, "600 K": 184, "900 K": 189}, "gap_of_these_bands_eV": 0.97}, "structure": {"cell": {"a": 9.269, "c": 5.818}, "sites": [["Ba", "6h", 0.3755, 0.0688, 0.25], ["Rh", "2c", "1/3", "2/3", 0.25], ["C", "6h", 0.1458, 0.698, 0.25], ["N", "6h", 0.0286, 0.7244, 0.25]], "relaxed_in": "r²SCAN", "starting_structure": "a calculated one from the Materials Project"}, "ground_state": {"method": "r²SCAN", "program": "dft", "energy_above_hull_meV_per_atom": 0, "magnetic_order": "none"}, "notes_on_the_results": {"notes": ["The bands are r²SCAN's, corrected by a fit to HSE06's own levels at 34 k-points. Near the edges the fit misses a point that is left out of it by about 4 meV, on average.", "The bands have a gap of 0.97 eV, against a gap of 0.56 eV in r²SCAN with spin–orbit coupling. HSE06 was made self-consistent on a thin k-mesh, which can widen a narrow gap by about 0.05 eV.", "Within 0.3 eV of their top, the valence bands have maxima at H (2 valleys, shared by 2 bands). Valleys with a barrier of under 15 meV between them count as one. Where two bands cross, the interpolation can make the crossing look like a valley.", "The sums count the calculated bands' states within 1.2 eV of the band edges, with BoltzTraP2's limit on the Fermi function's argument (fd._FD_XMAX) set to 60. For the second set, our script finds the mean squared velocity at each energy in bins of 0.005 meV, on up to eight randomly shifted k-meshes.", "BoltzTraP2 interpolated the bands from 180 k-points that symmetry leaves distinct, and misses further points near the edges by about 2 meV. The crystal's lattice planes lie up to 8.0 Å apart, so each k-point near a band edge was put on a line of 16 across the zone, at right angles to those planes. As a check, the sums were repeated with lines of half as many, with other random shifts. That changes the given tables of Seebeck coefficients and conductivities by 1% or less, with a coefficient's size taken as at least 86 μV/K and at most 500.", "The undoped crystal's own electrons and holes change the coefficient by 10 μV/K or more up to 10¹⁹ per cm³ at 900 K, and the second set's often at heavier doping and lower temperature too. Those values hang on the gap, and on giving electrons and holes the same relaxation time.", "The undoped values hang on the gap, and the coefficient above all on the assumption that electrons and holes have the same relaxation time. At 600 K they hold only for a perfect crystal, since a real one's defects can outnumber so few carriers. At 300 K so few carriers cross the gap that they aren't given.", "The remaining notes are on the crystal's structure and ground state.", "At its size, the gap in r²SCAN is typically 20 to 40% too narrow, by our tests, and can be under half the real one."]}, "run_times": {"this_property": ["r²SCAN+SOC single point with band energies, 5 runs (20 atoms, 80 k-points): from 22 s (bands at 16 k-points) to 2.5 min (bands at 67 k-points) on 16 vCPUs, summing to 6.5 min.", "Gaussian-process model of a hybrid's correction to the bands, 3 runs: 1 to 2 s each on 4 vCPUs (AMD EPYC), summing to 5 s.", "HSE06+SOC single point with band energies, 3 runs (20 atoms, 12 k-points, light settings): from 1.9 min (bands at 9 k-points) to 3.6 min (bands at 12 k-points) on 32 vCPUs (AMD EPYC), summing to 7.7 min.", "BoltzTraP2, band interpolation and Boltzmann transport, 2 runs (20 atoms, 8 bands): 9 s (76 irreducible k-points) and 10 s (180 irreducible k-points) on 4 vCPUs (AMD EPYC).", "BoltzTraP2, band interpolation and search for valleys (20 atoms, 8 bands, 52 irreducible k-points): 3 s on 4 vCPUs (AMD EPYC).", "Together these used 5.9 vCPU-hours."]}}